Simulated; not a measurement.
{"material": "amorphous Sb₂₅Ga₆Si₆Se₆₃", "family": "chalcogenide glasses", "design": {"Ge": 0, "As": 0, "Sb": 25, "Si": 6, "Ga": 6, "chalcogens": {"Se": 100}}, "nominal_atomic_percent": {"Sb": 25, "Ga": 6, "Si": 6, "Se": 63.0}, "method": "One small cell of this glass, which a learned potential quenched from the melt. r²SCAN-D3 in the DFT code relaxed the atoms without spin, in a cell whose volume the potential had set, and HSE06 was run on the result. A gap lies between a cell's highest filled and lowest empty levels at Γ. The gap without tail states leaves about four orbitals per hundred atoms out of each band. The formation energy is from the elements' crystals, with no correction. The quench is many orders of magnitude faster than any real melt's, and the glass has no hydrogen or pores, so a deposited film may be denser or lighter. This composition may crystallise or unmix when it is really melted. In tests r²SCAN-D3 lowered the potential's resting cells by 20 to 75 meV/atom, so the potential's structures are approximate. No glass with Sb and without Ge was compared with measurements. In such selenides this potential has given Sb four Se at 2.72 Å, where measured Ge–Ga–Sb–Se glasses have three at 2.58 Å, so this network may be its artefact.", "check_against_measurements": "None of these values has been checked against measurements.", "atoms_in_the_cell": {"Ga": 5, "Sb": 21, "Se": 52, "Si": 5}, "shows_crystalline_order": false, "formation_energy_ev_per_atom": -0.293, "relaxation": {"converged": true, "steps": 55, "energy_change_ev": -3.905, "largest_force_left_ev_per_angstrom": 0.047}, "structure_from_the_learned_potential": {"cubic_cell_side_angstrom": 13.586, "positions_angstrom": {"Ga": [[4.648, 4.346, 6.364], [10.251, 4.953, 6.577], [0.151, 10.412, 10.908], [10.577, 3.101, 1.941], [7.374, 3.503, 8.326]], "Sb": [[1.134, 7.723, 0.186], [6.384, 7.748, 13.041], [8.775, 12.197, 10.788], [10.736, 5.096, 9.814], [7.338, 3.591, 0.435], [9.856, 11.846, 4.893], [1.139, 7.733, 6.186], [11.53, 8.708, 8.042], [12.966, 3.794, 4.119], [2.087, 13.019, 8.106], [6.173, 10.865, 5.609], [4.196, 1.238, 1.311], [1.088, 2.864, 9.08], [13.156, 13.246, 3.853], [1.932, 0.545, 12.026], [12.152, 9.493, 2.498], [9.199, 0.558, 7.558], [5.726, 11.243, 13.541], [8.659, 13.431, 0.642], [2.109, 11.411, 1.133], [8.719, 8.211, 3.431]], "Se": [[11.491, 5.848, 4.751], [3.397, 7.5, 7.722], [11.506, 3.439, 7.979], [6.896, 1.119, 8.555], [10.832, 9.071, 4.835], [10.11, 11.65, 12.935], [13.419, 10.049, 13.403], [0.209, 12.792, 10.526], [8.832, 11.536, 7.473], [4.25, 12.522, 2.494], [2.179, 4.454, 0.224], [12.773, 3.99, 1.58], [7.575, 10.604, 3.347], [5.458, 5.225, 1.341], [13.019, 6.346, 12.343], [0.823, 10.903, 3.627], [8.884, 4.731, 2.24], [0.051, 7.305, 2.496], [13.305, 6.841, 8.145], [2.221, 3.696, 6.356], [5.379, 4.813, 8.517], [6.867, 8.575, 6.658], [8.519, 3.99, 10.43], [3.323, 1.419, 9.347], [2.625, 2.561, 3.011], [4.952, 6.037, 4.67], [5.379, 2.229, 5.45], [6.609, 1.78, 2.189], [7.079, 0.161, 12.115], [4.758, 9.029, 1.001], [4.035, 9.658, 4.676], [11.103, 12.325, 2.449], [10.417, 0.453, 10.032], [2.614, 13.406, 5.485], [10.025, 8.393, 1.258], [13.365, 2.673, 11.542], [8.241, 3.824, 6.105], [8.325, 0.407, 4.872], [2.201, 4.96, 10.11], [0.84, 10.199, 7.102], [1.997, 8.956, 10.528], [3.455, 11.831, 12.284], [4.466, 6.666, 11.646], [9.536, 6.83, 8.158], [11.015, 2.088, 4.131], [11.492, 9.548, 10.48], [12.036, 12.702, 6.142], [10.114, 1.856, 13.496], [5.13, 2.99, 12.034], [6.534, 9.845, 11.462], [0.772, 0.012, 0.772], [4.072, 11.316, 8.468]], "Si": [[4.318, 4.834, 12.994], [0.883, 4.647, 11.922], [2.569, 9.62, 8.457], [4.825, 7.925, 5.895], [3.179, 1.995, 5.136]]}}, "structure_relaxed_by_dft": {"cubic_cell_side_angstrom": 13.586, "positions_angstrom": {"Ga": [[4.659, 4.423, 6.494], [10.236, 5.199, 6.188], [0.09, 9.894, 11.17], [10.535, 3.002, 2.046], [7.384, 3.579, 8.584]], "Sb": [[1.305, 7.181, 0.174], [6.525, 7.441, 13.192], [9.39, 11.588, 10.81], [11.06, 5.208, 9.414], [7.122, 3.4, 0.719], [9.927, 12.234, 5.02], [1.458, 8.541, 5.422], [11.677, 8.998, 7.6], [13.207, 4.855, 3.704], [2.006, 12.96, 8.37], [6.074, 11.376, 6.139], [3.927, 1.016, 1.411], [1.027, 2.637, 8.799], [0.078, 13.127, 4.412], [2.094, 13.461, 12.291], [11.253, 9.855, 2.345], [9.296, 0.689, 7.904], [6.061, 11.207, 13.468], [9.108, 13.051, 0.665], [2.278, 10.906, 1.454], [7.407, 9.019, 3.234]], "Se": [[10.734, 6.043, 3.925], [3.35, 7.57, 7.637], [11.643, 3.695, 7.36], [6.941, 1.249, 8.713], [10.228, 9.62, 4.759], [10.906, 11.724, 12.891], [13.581, 9.446, 13.554], [0.328, 12.28, 10.734], [8.657, 11.754, 7.465], [4.171, 12.377, 2.61], [2.242, 3.892, 13.284], [12.83, 3.485, 1.627], [7.255, 11.567, 3.76], [5.1, 4.95, 1.486], [13.035, 6.097, 12.367], [0.497, 10.598, 3.752], [9.244, 5.057, 2.296], [0.577, 7.068, 2.729], [13.093, 7.089, 6.479], [2.199, 3.838, 6.285], [5.495, 4.995, 8.626], [6.805, 9.0, 6.963], [8.958, 4.151, 10.332], [3.272, 1.377, 9.435], [2.433, 2.444, 3.034], [4.983, 6.203, 4.826], [5.282, 2.234, 5.623], [6.45, 1.275, 2.035], [7.46, 13.088, 12.015], [5.295, 8.744, 1.522], [4.156, 9.831, 4.79], [11.335, 12.473, 2.576], [10.605, 0.134, 10.06], [2.567, 13.447, 5.637], [8.868, 9.49, 1.158], [13.126, 2.547, 11.15], [8.019, 4.189, 6.143], [8.358, 2.204, 4.808], [1.693, 4.982, 9.606], [0.867, 10.302, 7.33], [1.902, 8.512, 10.51], [3.56, 11.254, 12.459], [4.463, 6.597, 11.836], [9.758, 6.994, 7.816], [10.622, 2.01, 4.244], [11.604, 9.092, 10.24], [12.213, 12.7, 6.479], [9.831, 1.878, 0.038], [5.771, 2.991, 12.1], [6.621, 9.506, 11.59], [0.812, 12.979, 0.929], [3.997, 11.282, 8.816]], "Si": [[4.401, 4.621, 12.943], [0.748, 4.385, 11.585], [2.583, 9.486, 8.635], [4.93, 8.099, 6.026], [3.114, 2.071, 5.15]]}}, "run_times": ["a learned potential's quench at 0.5 K/ps in LAMMPS, 4 melts to a run, 4 runs (400 atoms): 5,442 to 7,999 s each on 4 vCPUs (AMD EPYC).", "a learned potential's quench of 6 small cells in LAMMPS (83 atoms): 351 s on 4 vCPUs (AMD EPYC).", "r²SCAN-D3 relaxation, 6 runs (77 to 83 atoms): 302 to 879 s each on 16 vCPUs (AMD EPYC, Intel Xeon).", "r²SCAN-D3 single point, 6 runs (77 to 83 atoms): 10 to 15 s each on 16 vCPUs (AMD EPYC).", "HSE06 single point, 6 runs (77 to 83 atoms): 29 to 66 s each on 16 vCPUs (AMD EPYC, Intel Xeon)."]}